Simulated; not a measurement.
{"formula": "Lu3Pt4", "space_group": "R-3", "property": "Bader charges", "method": {"name": "r²SCAN, with Bader's analysis of the density", "program": "our DFT code", "known_error": "In our tests on over 100 crystals, our DFT code's and VASP's mean charges of an element differed by 0.01 e in the median, and by about 0.3 e at most, in perchlorates, where our DFT code's match a calculation with all the electrons."}, "notes": ["Sites are numbered by element in the order of the structure's list, and are given only where an element's atoms differ by 0.05 e or more.", "A Bader charge is not an oxidation state: in a salt it's usually smaller, and in an alloy it also counts how the atoms share the space.", "Our own script averages the atoms' charges, and gives any maximum of the density on a bond between two like atoms of a non-metal or metalloid to those atoms.", "Electrons between the atoms, as in an electride, count as an atom's unless the density has a maximum there.", "The values leave out spin–orbit coupling."], "values": {"mean_charges_e": {"Lu": 1.75, "Pt": -1.31}, "charges_of_unlike_sites_e": {"Pt1": -1.3, "Pt2": -1.1, "Pt3": -1.35}, "mean_basin_volumes_Å3": {"Lu": 13.3, "Pt": 23.8}}, "structure": {"cell": {"a": 12.877, "c": 5.644}, "sites": [["Lu", "18f", 0.0422, 0.2111, 0.2357], ["Pt", "3a", 0, 0, 0], ["Pt", "3b", 0, 0, 0.5], ["Pt", "18f", 0.0518, 0.2696, 0.719]], "relaxed_in": "r²SCAN", "starting_structure": "a calculated one from the Materials Project"}, "ground_state": {"method": "r²SCAN", "program": "our DFT code", "energy_above_hull_meV_per_atom": 0, "magnetic_order": "none"}, "run_times": {"this_property": ["Our DFT code, r²SCAN single point with Bader charges (14 atoms, 432 k-points): 29 s on 16 vCPUs (AMD EPYC)."]}}